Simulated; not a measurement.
{"formula": "Ce4C2IBr4", "space_group": "C2/m", "property": "electric field gradients and quadrupole couplings", "method": {"name": "r²SCAN+rVV10", "program": "dft", "known_error": "In our tests on 74 crystals, none a known magnet or with a U, 83 quadrupole couplings lay typically 10% from the measured ones, but small ones can be far off, and in four salts with nearly degenerate d orbitals Fe's Mössbauer splittings were mostly 1.6 to 3 times too large."}, "notes": ["The gradients are for atoms at rest. Vzz is the tensor's principal value of largest size. A coupling is the size of eQVzz/h, for the isotope's tabulated quadrupole moment Q (Stone, IAEA, INDC(NDS)-0833, 2021). A site's number counts its element's sites in the structure's order.", "Spin–orbit coupling is left out, which can move the gradients at and beside Ce and I. In our tests it moved some heavy elements' by next to nothing, and Bi's in Bi₂Se₃ by over half.", "The gradients are those of the magnetic state, whose order, uneven filling of the orbitals or slight distortion can give a site a gradient or an asymmetry that the structure's symmetry forbids. Where it makes a site's atoms differ, the largest is given. An NQR line leaves out the hyperfine field of that order, which would split it.", "The remaining notes are on the crystal's structure and ground state.", "r²SCAN leaves the 4f electron of trivalent Ce at the Fermi level, which can make an insulator a metal. A partly filled 4f shell has several states in r²SCAN, and a calculation can end in one that is up to 0.1 eV per atom above the lowest.", "Without a U, r²SCAN+rVV10 can turn an insulating oxide or halide with moments into a metal.", "r²SCAN+rVV10 can give a metal moments that are too large, or that the real one lacks, and can choose the wrong order."], "caution": "Some of these results are doubtful; see the notes after them.", "values": {"sites": {"Ce1": {"Vzz_1e21_V_per_m2": null}, "Ce2": {"Vzz_1e21_V_per_m2": null}, "C": {"Vzz_1e21_V_per_m2": -2.19, "asymmetry": 0.09}, "I": {"Vzz_1e21_V_per_m2": -17.3, "asymmetry": 0.91, "isotope": "127I", "quadrupole_coupling_size_MHz": 288, "highest_NQR_line_MHz": 77.2}, "Br1": {"Vzz_1e21_V_per_m2": 4.95, "asymmetry": 0.56, "Vzz_axis": "towards a neighbouring Ce", "isotope": "79Br", "quadrupole_coupling_size_MHz": 36.9, "highest_NQR_line_MHz": 19.4}, "Br2": {"Vzz_1e21_V_per_m2": -3.08, "asymmetry": 0.44, "Vzz_axis": "along b", "isotope": "79Br", "quadrupole_coupling_size_MHz": 23.0, "highest_NQR_line_MHz": 11.8}}}, "structure": {"cell": {"a": 19.295, "b": 3.959, "c": 8.566, "beta": 108.21}, "sites": [["Ce", "4i", 0.163, 0, 0.6185], ["Ce", "4i", 0.5009, 0, 0.693], ["C", "4i", 0.0386, 0, 0.5278], ["I", "2a", 0, 0, 0], ["Br", "4i", 0.3344, 0, 0.6535], ["Br", "4i", 0.3352, 0, 0.1187]], "relaxed_in": "r²SCAN+rVV10", "starting_structure": "a calculated one from the Open Quantum Materials Database"}, "ground_state": {"method": "r²SCAN+rVV10", "program": "dft", "energy_above_hull_meV_per_atom": 1, "magnetic_order": "ferrimagnetic", "kind_of_order_is_decided_in_this_method": false}, "notes_on_the_results": {"notes": ["In 10²¹ V/m², Vzz comes out as −8.95 (asymmetry 0.68) at Ce1 and +4.23 (asymmetry 0.51) at Ce2. That isn't given as a value, since the f shell may be partly filled, and this calculation can't be relied on for which of its orbitals are filled.", "At Br1, a coarser mesh of k-points changes the gradient by 5%.", "At Br2, a coarser mesh of k-points changes the gradient by 9%.", "At C and I, a coarser mesh of k-points may change the gradient by up to a quarter, or by 0.04 × 10²¹ V/m² where it is small.", "Where the asymmetry is near 1, Vzz's sign and axis say little.", "The remaining notes are on the crystal's structure and ground state.", "The magnetic order is undecided, since the lowest states are too close to rank with confidence."]}, "run_times": {"this_property": ["r²SCAN+rVV10 single point with electric field gradients, with its SCF unconverged, 10 runs (22 atoms, spin-polarised): from 25 min (160 k-points) to 2.1 h (336 k-points) on 16 vCPUs (Intel Xeon), summing to 10 h.", "r²SCAN+rVV10 single point with electric field gradients, 5 runs (22 atoms, spin-polarised): from 61 min (160 k-points) to 2.3 h (336 k-points) on 32 vCPUs, summing to 8.4 h.", "r²SCAN+rVV10 single point, with its SCF unconverged (22 atoms, 160 k-points, spin-polarised): 23 min on 16 vCPUs (Intel Xeon).", "r²SCAN+rVV10 single point (22 atoms, 160 k-points, spin-polarised): 44 min on 32 vCPUs (Intel Xeon).", "Together these used 465 vCPU-hours."]}}